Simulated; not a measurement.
{"material": "amorphous Si₆₀B₄₀ oxynitride with 50% N", "nominal_atomic_percent": {"B": 16.39, "N": 29.51, "O": 29.51, "Si": 24.59}, "how_its_cells_were_made": "The learned potential PET-MAD-S 1.6 cooled 6 melts of about 100 atoms (starting temperature 3700 to 4400 K) at 100 to 120 K/ps, with its pressure corrected to DFT's, to 45% of their starting temperature, and then to 300 K in a few ps. VASP, in r²SCAN+rVV10 without spin, then relaxed each glass's atoms and volume at 0 K. Springs kept the hot anions from pairing. So fast a quench leaves more disorder than a real glass has, and the composition may really crystallise or unmix.", "cell": "Number 2 of 6. One cell's values scatter about the glass's.", "atoms_in_the_cell": {"B": 17, "N": 29, "O": 30, "Si": 24}, "structure": {"method": "A learned potential's quench, last relaxed in r²SCAN+rVV10 by our DFT code.", "cubic_cell_side_angstrom": 10.913, "positions_angstrom": {"B": [[10.4, 10.71, 3.04], [5.94, 6.41, 1.05], [1.47, 9.18, 3.7], [4.7, 6.19, 8.16], [5.43, 5.62, 10.36], [10.07, 7.72, 0.41], [0.64, 1.92, 3.76], [7.35, 10.4, 6.18], [6.59, 10.16, 10.53], [3.96, 8.33, 7.62], [4.91, 0.56, 0.88], [8.77, 2.57, 7.08], [1.34, 6.76, 0.13], [3.83, 4.55, 8.53], [9.02, 3.87, 1.65], [6.79, 4.13, 6.32], [4.51, 3.15, 4.93]], "N": [[10.89, 9.36, 3.31], [0.51, 4.27, 9.36], [8.42, 2.7, 1.26], [8.47, 7.81, 3.87], [5.11, 7.51, 7.95], [3.47, 5.61, 7.64], [1.02, 1.59, 8.95], [10.64, 0.82, 4.08], [1.91, 5.48, 0.44], [0.23, 6.52, 3.17], [7.01, 9.04, 6.58], [8.59, 5.04, 2.59], [1.93, 5.6, 5.3], [2.02, 8.12, 4.33], [7.71, 10.89, 0.28], [4.65, 5.97, 0.66], [5.76, 1.75, 1.07], [0.93, 3.8, 6.97], [5.59, 3.36, 5.89], [10.42, 4.28, 1.22], [7.52, 3.23, 7.19], [10.31, 9.06, 0.03], [5.09, 5.1, 9.09], [9.34, 7.27, 1.6], [3.37, 0.8, 9.83], [1.44, 10.88, 0.58], [3.78, 0.89, 1.73], [3.16, 3.3, 8.68], [8.6, 10.27, 5.39]], "O": [[9.15, 2.06, 5.86], [3.13, 0.83, 7.39], [1.61, 2.73, 0.28], [7.65, 7.06, 8.32], [7.2, 5.45, 6.2], [1.51, 1.74, 2.72], [4.05, 9.55, 8.2], [9.44, 5.19, 7.65], [1.91, 8.03, 0.18], [9.4, 2.23, 8.23], [3.72, 3.71, 1.57], [6.67, 0.64, 6.4], [10.54, 0.23, 7.02], [10.88, 6.73, 10.77], [1.57, 9.75, 9.09], [9.9, 0.3, 9.81], [9.78, 0.11, 1.84], [3.19, 3.2, 5.31], [6.43, 6.89, 2.22], [5.47, 1.85, 8.31], [5.34, 10.35, 0.19], [9.14, 7.37, 6.27], [2.25, 10.22, 3.23], [6.67, 6.17, 10.79], [6.79, 9.34, 9.43], [0.72, 3.12, 4.42], [2.93, 5.88, 2.87], [2.87, 7.96, 6.92], [0.86, 6.47, 7.64], [4.86, 2.71, 3.67]], "Si": [[2.21, 0.4, 2.09], [10.44, 1.01, 8.46], [2.26, 6.45, 6.78], [7.96, 6.65, 2.65], [1.46, 3.15, 8.44], [2.88, 10.59, 8.57], [4.49, 2.41, 2.12], [8.33, 8.53, 5.47], [0.8, 4.16, 0.11], [1.11, 9.41, 10.64], [3.89, 1.8, 8.53], [10.16, 5.65, 2.13], [6.62, 8.32, 8.14], [9.43, 10.54, 0.29], [1.84, 1.3, 10.45], [0.11, 5.06, 7.91], [8.34, 6.23, 7.12], [1.72, 3.91, 5.45], [10.08, 7.92, 3.16], [9.8, 0.6, 5.57], [7.4, 1.57, 0.92], [1.83, 6.58, 3.9], [3.31, 5.28, 1.43], [6.26, 2.12, 6.92]]}}, "density": {"method": "The volume that VASP's r²SCAN+rVV10 gave after the learned potential's quench.", "known_error": "It was 4% from the measured density (root mean square) in 45 oxide glasses and dense films.", "g_per_cm3": 2.23}, "thermal_conductivity": {"method": "Calculated by the harmonic theory of Allen and Feldman, in r²SCAN+rVV10 without spin, by our plane-wave PAW DFT code. That relaxed the cell's atoms again at its volume, to 0.003 eV/Å, and found its force constants by perturbation theory, at 500 eV and Γ. They were interpolated to 4×4×4 wavevectors, with the long-ranged forces of the Born charges. A mode's diffusivity sums its couplings to the others by the heat flux, and we gave that sum's delta function a Gaussian's standard deviation of 2 meV, which is four spacings of the lower half of the modes. The modes have Bose–Einstein statistics, and the structure is frozen at every temperature. Anharmonicity, the long free paths of sound waves, any electrons' heat and a film's interfaces are left out.", "known_error": "It usually reads low, and it failed its check on films. For about 55 bulk oxide glasses at room temperature, it gave a median 0.8 of the measured value, and 0.65 to 1.1 for eight in ten. About a quarter of those were measured as diffusivities, which we multiplied by our own heat capacities. For 19 oxide and nitride films the median was 0.8 too, but that range was 0.5 to 1.6, and it predicted the changes between one laboratory's films no better than assuming none. In–Zn and In–Ga–Zn oxides read 0.45 to 0.75, and no oxide of Hf or Zr could be checked. Other temperatures are nearly unchecked, and the cold values can be much lower still, as Si₃N₄'s was at 100 K.", "at_300_k_w_per_m_k": 0.909, "along_x_y_and_z_at_300_k_w_per_m_k": [0.898, 1.03, 0.801], "by_temperature_w_per_m_k": {"100 K": 0.386, "150 K": 0.572, "200 K": 0.715, "250 K": 0.824, "300 K": 0.909, "400 K": 1.03, "500 K": 1.1, "600 K": 1.16}}, "dielectric_response": {"method": "Perturbation theory in r²SCAN+rVV10 by our DFT code, on a shifted 2×2×2 mesh, with the ions' part from the harmonic modes at Γ. One soft mode can dominate that part in a cell.", "known_error": "These weren't themselves checked against measurements. In 356 oxide cells both constants were a median 2% above those of a method in VASP, whose static constant erred by about 25% against measured oxides. That one was 1.6 to 1.8 times too high for five of nine films with much La or Zr, and only 0.4 to 0.6 of the four highest measured constants, those of Nb₂O₅, SrTa₂O₆, LaLuO₃ and a bismuth borate.", "electronic_dielectric_constant": 2.76, "static_dielectric_constant": 4.91, "mean_born_charges_e": {"B": 2.13, "N": -2.06, "O": -1.75, "Si": 3.17}}, "run_times": ["r²SCAN+rVV10 relaxation, perturbation theory with a field and Allen–Feldman sums in our DFT code (100 atoms): 331 s on 16 vCPUs (AMD EPYC)."]}